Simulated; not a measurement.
{"formula": "Na4ThNp3S8", "space_group": "R-3m", "property": "magnetic ground state among collinear orders", "method": {"name": "r²SCAN", "program": "dft", "known_error": "On compounds of Ce, Yb and the actinides in our tests, it told rightly whether a magnet has a net moment or is an antiferromagnet in 29 of 41, and gave moments to 30 of 43 that have no magnetic order."}, "notes": ["The moments are spins alone, and a site's is that within a sphere whose radius is about 0.4 of its atom's shortest bond.", "A label such as S1 counts that element's sites, in the structure's order.", "The values with spin–orbit coupling rest on a further run, with no atom moved and the spins started along c. All the others leave it out. A small change in an actinide's spin doesn't show that the coupling matters little.", "The polarisation is averaged over about 0.1 eV.", "A partly filled 5f shell has several states in r²SCAN, and a calculation can end in one that is up to 0.1 eV per atom above the lowest, with another gap and another ranking of the magnetic orders. In our tests, r²SCAN's volumes for metals with moments on uranium, plutonium or americium ran from 6% too small to 15% too large.", "The moments on neptunium are the spins alone, without the orbital moment, which opposes the spin and is usually as large or larger. The real moments on neptunium, and their order, may be quite different, and in many such metals they vanish.", "r²SCAN can give a metal moments that are too large, or that the real one lacks, and can choose the wrong order."], "caution": "Some of these results are doubtful; see the notes after them.", "structure": {"cell": {"a": 8.157, "c": 19.992}, "sites": [["Na", "3a", 0, 0, 0], ["Na", "9e", 0.5, 0, 0], ["Th", "3b", 0, 0, 0.5], ["Np", "9d", 0.5, 0, 0.5], ["S", "6c", 0, 0, 0.2449], ["S", "18h", 0.1682, 0.8318, 0.0878]], "relaxed_in": "r²SCAN", "starting_structure": "a calculated one from the Alexandria database"}, "values": {"magnetic_order": "ferromagnetic", "kind_of_order_is_decided_in_this_method": false, "net_moment_μB_per_formula_unit": 13.0, "magnetisation_T": 0.39, "site_moments_μB": {"Th": 0.14, "Np": 3.73, "S1": -0.04}, "spin_polarisation_at_fermi_level_percent": 96, "whole_band_gap_of_the_insulating_spin_eV": 3.29, "with_spin_orbit": {"sizes_of_spin_moments_μB": {"Np": 3.58}, "net_spin_moment_μB_per_formula_unit": 12.6}, "without_it_on_the_same_k_points": {"sizes_of_spin_moments_μB": {"Np": 3.73}, "net_spin_moment_μB_per_formula_unit": 12.99}, "list_of_orders": [{"order": "parallel spins", "energy_meV_per_magnetic_atom": 0}, {"order": "spins opposed in none of the Np–Np pairs at 4.08 Å and half at 7.07 Å", "energy_meV_per_magnetic_atom": 0.2}, {"order": "spins opposed in 1/3 of the Np–Np pairs at 4.08 Å and half at 7.07 Å", "energy_meV_per_magnetic_atom": 15.7}, {"order": "spins opposed in 1/3 of the Np–Np pairs at 4.08 Å and 5/12 at 7.07 Å", "energy_meV_per_magnetic_atom": 16.3}]}, "ground_state": {"method": "r²SCAN", "program": "dft", "energy_above_hull_meV_per_atom": 20}, "notes_on_the_results": {"notes": ["By their coarse meshes of k-points, the list's energies can be several meV off.", "The magnetic order is undecided, since the lowest states are too close to rank with confidence. One of them has opposed spins and no net moment, and the values are for another.", "This is the lowest state found from eight collinear starts. The list's distances and energies, per Np, are from rougher runs with fewer k-points, on the structure relaxed from parallel spins. With the full k-points, and relaxed only where that promised a gain, the best other state lies 1.2 meV per Np higher. The list leaves out further states, from +34 up.", "The ground state's Fermi level lies about 0.5 eV above a gap of about 0.4 eV, with 1 electron between them for every 16 atoms. It is a half-metal, with its gap in the minority spin. DFT can miss strong correlation in the 5f bands of neptunium, so the real states at the Fermi level may be quite different."]}}